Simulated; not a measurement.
{"fragment": "Ta(HN(CH3)2)N", "formula": "TaC2H7N2", "face": "ε-TaN(10-11)", "about": "Part of a network of reactions for the thermal atomic layer deposition of TaN on itself. The slab was cut from the crystal at rev-vdW-DF2's lattice (a = 5.210, c = 2.913 Å), and is 9.2 Å thick, with its lowest 58% of atoms held and N outermost. In rev-vdW-DF2 it had the lowest surface energy of 12 endings with the film's own formula, of 4 low-index faces that aren't polar, each in its smallest cell. In rev-vdW-DF2's tests of this slab with Cl, CO and an adatom, a finer k-mesh than the energies' moved an energy of adsorption by up to 0.02 eV (0.7%), a wider cell (where the site was the same) by 0.006 eV (0.3%), and more held layers by 0.03 eV (1.1%), where the percentages are of those energies' mean size. Vibrations are taken on a rigid slab, so by the reduced mass the stretch of a bond to one of its N, other than H's, can be a quarter or more too low. The film is taken to be this form of the crystal, though it may grow in another, or be amorphous.", "method": "Plane-wave PAW DFT. rev-vdW-DF2 made the structures and vibrations, from starts that learned potentials proposed, and r²SCAN+rVV10, optB88-vdW and RPBE are single points on those structures. optB88-vdW is close kin to rev-vdW-DF2, so their agreement shows little, and RPBE has no dispersion, so it binds large fragments too weakly. A star marks what is adsorbed. Each fragment is alone in its cell on a clean face, where a film that grows is crowded and rough. Energies are electronic, with no zero-point energy unless they say so. The slab is Ta48N48, with its lowest 56 atoms held, in a cell of 1.12 nm² by 27.5 Å, with a dipole correction. Its k-mesh is 2×2 shifted for structures and 3×3 shifted for energies, which are extrapolated from a Gaussian smearing of 0.2 eV. Each energy had a search for lower electronic states. rev-vdW-DF2's also tested for a magnet, and the other methods have spin only where it found one. Free molecules and solids were relaxed in rev-vdW-DF2 too, in cells and meshes of their own, and each method has one cutoff for them and the slab. Atoms count as bonded within 1.22 times the sum of their covalent radii plus 0.1 Å, and hollows of different stacking aren't told apart. Wavenumbers are with the slab held still, so by the reduced mass the stretch of a bond to one of its atoms is too low, by up to about half where that atom is much the lighter.", "search": "The learned potential PET-MAD relaxed 112 starts, which were made by docking it at random sites. It then tried 96 changes to the lowest. Another learned potential relaxed 144 more starts. DFT relaxed 5 of the proposed structures.", "known_errors": ["Against 9 binding energies of H, O and small molecules on Ru, Rh and Ir, derived from measurements, the mean absolute error was 0.33 eV (29% of the mean size) in rev-vdW-DF2, 0.49 (43%) in r²SCAN+rVV10, 0.33 (29%) in optB88-vdW and 0.29 (25%) in RPBE. In rev-vdW-DF2, all of them were too strong. RPBE's error is mostly that of NH₃ and two alkanes, which it binds too weakly or not at all. In rev-vdW-DF2, 7 differences between them of over 0.2 eV (0.61 on average) were 25% off, and 100% had the right sign. So rev-vdW-DF2 missed our pass mark (0.2 eV and 25%, with differences under 50% off and 85% right in sign). Trends between faces are barely tested. No measured case had a halogen, a precursor or a large ligand, or was on Mo or a compound.", "In all 26 whole reactions that were checked against tabulated enthalpies (of metal halides, carbonyls and RuO₄), all four methods put the way from the gaseous precursor to the film too far uphill, by a mean 1.6 to 1.9 eV a molecule (47% to 57% of the mean size). Their spread doesn't show this error, and how it's shared among the steps is unknown.", "A random 75 early fragments were searched again, about three times as hard and from another seed. In rev-vdW-DF2 that found a state over 0.1 eV lower (3% of a mean formation energy) in 6 of them, by at most 0.8 eV. The larger ones among them had had about 50 to 65 starts on PET-MAD, where later ones have 112."], "first_starts_that_became_something_else_on_PET-MAD": {"TaN* + HN(CH3)2*": 1}, "formation_energy_eV": {"reaction": "Ta(solid) + 2 CH4(g) + 2 NH3(g) → Ta(HN(CH3)2)N* + 3.5 H2(g)", "rev-vdW-DF2": -0.27, "r²SCAN+rVV10": -0.17, "optB88-vdW": -0.54, "RPBE": 1.16, "range": "1.70 eV, 318% of their mean size (0.37 eV without RPBE)", "signs": "differ, but only by RPBE's"}, "in_rev-vdW-DF2": {"bonded": "Ta to 1 N and 4 Ta; N to 2 Ta", "bonds_to_the_slab_Å": {"Ta1–N(s)": [2.18], "Ta1–Ta(s)": [2.67, 2.92, 3.13, 3.16], "N12–Ta(s)": [2.06, 2.23]}, "own_bonds_Å": {"Ta1–N6": 2.27, "C2–N6": 1.48, "N6–C8": 1.48, "Ta1–N12": 1.9}, "bader_charge_e": -0.36, "bader_charges_e": {"Ta1": 1.08, "C2": 0.29, "N6": -1.05, "C8": 0.29, "N12": -1.48}, "work_function_eV": {"clean": 4.28, "with_it": 3.33}, "d_band_centre_of_the_bonded_atoms_when_clean_eV": 0.9, "largest_move_of_a_slab_atom_Å": 0.24, "wavenumbers_cm-1": "56 73 89 106 122 151 172 188 206 231 320 369 429 514 731 877 980 1001 1045 1099 1196 1223 1382 1392 1418 1435 1447 1452 1457 2927 2933 2998 3000 3022 3033 3139", "poses_and_their_eV_above_it_on_the_structures_mesh": [["Ta to 1 N and 4 Ta; N to 2 Ta", 0.0], ["Ta to 1 N and 4 Ta; N to 2 Ta", 0.14], ["Ta to 2 N and 4 Ta; N to 1 Ta", 0.22]], "structure_Å": "Ta1 0.00 0.00 1.19; C2 2.21 -0.90 3.25; H3 1.49 -0.88 4.08; H4 2.10 -1.84 2.69; H5 3.23 -0.85 3.67; N6 1.95 0.24 2.34; H7 2.60 0.16 1.54; C8 2.15 1.55 3.01; H9 2.00 2.36 2.28; H10 3.17 1.62 3.43; H11 1.42 1.66 3.82; N12 -1.36 1.28 0.86; Ta(s) 0.91 0.16 -1.31; Ta(s) -2.53 0.19 -0.69; Ta(s) -0.48 -2.33 -0.50; Ta(s) -0.49 2.63 -0.44; N(s) 1.28 -1.40 0.12"}, "run_times": ["a search for a fragment's poses with the learned potential PET-MAD (108 atoms): 857 s on 16 vCPUs (Intel Xeon).", "relaxations with a learned potential, and not DFT (108 atoms): 36 s on one shared H100.", "rev-vdW-DF2 relaxation of a slab, 6 runs (96 to 108 atoms): 72 to 699 s each on 16 vCPUs (AMD EPYC, Intel Xeon).", "rev-vdW-DF2 single point on a slab, with a search for lower electronic states, 3 runs (96 to 108 atoms): 88 to 698 s each on 16 vCPUs (AMD EPYC, Intel Xeon).", "r²SCAN+rVV10 single point on a slab, with a search for lower electronic states, 2 runs (96 to 108 atoms): 280 to 286 s each on 16 vCPUs (AMD EPYC).", "optB88-vdW single point on a slab, with a search for lower electronic states, 2 runs (96 to 108 atoms): 127 to 412 s each on 16 vCPUs (Intel Xeon).", "RPBE single point on a slab, with a search for lower electronic states, 2 runs (96 to 108 atoms): 102 to 103 s each on 16 vCPUs (AMD EPYC, Intel Xeon).", "rev-vdW-DF2 force constants of an adsorbate by finite differences in the DFT code, 2 runs (108 atoms): 1,112 to 2,664 s each on 16 vCPUs (AMD EPYC, Intel Xeon)."]}